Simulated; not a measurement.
{"formula": "RbCaBiI6", "space_group": "P312", "property": "refractive index and optical absorption", "method": {"name": "r²SCAN+rVV10 by independent particles, moved to HSE06's gap, without excitons, local fields, phonons or spin–orbit coupling", "program": "dft", "known_error": "In our tests on 54 crystals with direct gaps over 1.2 eV, it missed the refractive index measured below the gap by 3% on average, while Abbe numbers were about a quarter too high, and absorption near the edge was often only half the measured."}, "notes": ["If p, d or f levels of Bi and I form a band edge, spin–orbit coupling mixes them, which can shrink the spread between polarisations.", "The onsets share the error of HSE06's gap. In our tests on 56 compounds of Tl, Pb or Bi, HSE06 without spin–orbit coupling missed the measured gap by 0.5 eV on average, and was usually too wide.", "Coordinates of k are in the reciprocal axes of the conventional cell.", "The remaining notes are on the crystal's structure and ground state.", "Without spin–orbit coupling, the gap in r²SCAN+rVV10 of a compound of Pb, Bi or Po can be far wider than the real one, as it is in PbTe and Bi₂Te₃.", "With spin–orbit coupling a gap in r²SCAN+rVV10 is usually too narrow, so it needn't be nearer the real one than the gap without."], "caution": "Some of these results are doubtful; see the notes after them.", "structure": {"cell": {"a": 7.983, "c": 7.628}, "sites": [["Rb", "1a", 0, 0, 0], ["Ca", "1d", "1/3", "2/3", 0.5], ["Bi", "1f", "2/3", "1/3", 0.5], ["I", "6l", 0.3739, 0.003, 0.7376]], "relaxed_in": "r²SCAN+rVV10", "starting_structure": "a calculated one from the Alexandria database"}, "values": {"refractive_index_at_long_wavelengths": 2.1, "electronic_permittivity": 4.39, "refractive_index_at_589_nm": 2.23, "refractive_index_at_589_nm_by_polarisation": {"across c": 2.24, "along c": 2.21}, "birefringence_at_long_wavelengths": 0.017, "birefringence_at_589_nm": 0.028, "abbe_number": 10, "onset_of_direct_absorption_at_1_per_μm_eV": 3.59, "onset_above_band_gap_eV": 0.02, "onset_of_direct_absorption_at_10_per_μm_eV": 3.74, "direct_absorption_at_589_nm_per_μm": 0, "efficiency_of_an_ideal_solar_cell_0.5_μm_thick_by_direct_absorption_percent": 0.9}, "ground_state": {"method": "r²SCAN+rVV10", "program": "dft", "energy_above_hull_meV_per_atom": 35, "magnetic_order": "none"}, "notes_on_the_results": {"notes": ["Every transition is moved up by 0.43 eV, which makes the least direct gap 3.59 eV, as in HSE06. The band gap in HSE06 is 3.57 eV, and without phonons nothing is absorbed between the two.", "The transition across r²SCAN+rVV10's least direct gap, at a point near k = (0.34, 0.33, 0.27), is allowed: its Kane energy 2|p|²/m is 1.06 eV, as a mean over polarisations (1.6 across c and 0.00 along c).", "Some polarisation reaches 1 per μm at 3.59 eV, and at 3.70 eV all of them do, a spread of 0.10 eV. By axis, it is first reached at 3.59 eV across c and 3.70 eV along c.", "Up to 11 eV, the mean ε₂, smoothed by 0.1 eV, has peaks of 9.3 at 4.1 eV and 4.5 at 7.9 eV.", "Spin–orbit coupling, which is left out, narrows the least direct gap by 1.14 eV, and may move the onsets by as much. The Abbe number would be lower, with the edge so near to blue light. A solar cell's efficiency could be far from this one."]}, "run_times": {"this_property": ["HSE06 single point with band energies (9 atoms, 3×3×3 k-mesh, bands at 6 k-points): 56 s on 16 vCPUs (Intel Xeon).", "r²SCAN+rVV10 single point with independent-particle optics (9 atoms, 4×4×4 k-mesh, 142 bands, k·p interpolation between the k-points): 1.7 min on 4 vCPUs (Intel Xeon).", "r²SCAN+rVV10 single point with independent-particle optics (9 atoms, 4×4×4 k-mesh, 1 k-point for the optics, 32 empty bands): 59 s on 4 vCPUs (Intel Xeon).", "Together these used 26 vCPU-minutes."]}}